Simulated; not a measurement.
{"formula": "SrAg5", "space_group": "P6/mmm", "property": "surface energy and work function", "of": {"face": "(1 0 -1 1)", "terminations": ["half a plane of Ag, with Ag at 0.56 Å and Ag at 1.12 Å beneath it as cut", "half a plane of Ag, with SrAg2 at 1.12 Å beneath it as cut"]}, "method": {"name": "r²SCAN on a slab", "program": "dft", "known_error": "In our r²SCAN tests, work functions were 0.2 eV too low on average and up to 0.7 (37 faces of 16 crystals), and five elements' mean surface energies within 21% of measurement; compounds' are untested."}, "notes": ["The surface stress is rough: in our test on one face of a metal, it went from 0.8 to 1.9 N/m with the mesh and the thickness.", "The cut leaves half of one plane on each side, and a face that ends in a whole plane can have very different values.", "The cut breaks 24.7 Ag–Ag (2.83 to 3.29 Å) and 22.1 Sr–Ag (3.29 to 3.67 Å) bonds per nm², for the two new faces together.", "The slab's two sides differ, so its energy and stress are their means, and any pair of numbers is in the order of the terminations.", "The slab is bare and stoichiometric. A learned potential (PET-OMat) chose its cut and starting positions, from which r²SCAN relaxed it, with its middle held. A reconstruction may have been missed, and no other thickness was tried."], "structure": {"cell": {"a": 5.705, "c": 4.603}, "sites": [["Sr", "1a", 0, 0, 0], ["Ag", "2c", "1/3", "2/3", 0], ["Ag", "3g", 0.5, 0, 0.5]], "relaxed_in": "r²SCAN", "starting_structure": "a measured one from the Crystallography Open Database", "slab": {"atoms": 60, "thickness_A": 16.8, "surface_cell": {"a": 7.33, "b": 10.9, "gamma": 74.6}}}, "values": {"mean_surface_energy_J_per_m2": 0.88, "work_function_eV": [3.99, 3.35], "mean_tensile_surface_stress_averaged_over_directions_N_per_m": 0.7, "outer_atoms_move_out_from_slab_middle_A": [{"Ag": -0.17}, {"Ag": -0.18}]}, "ground_state": {"method": "r²SCAN", "program": "dft", "energy_above_hull_meV_per_atom": 0, "magnetic_order": "none"}, "notes_on_the_results": {"notes": ["Another cut of this face gives 0.89 J/m², as the mean of its two sides.", "Another cut of this face gives 0.89 J/m²."]}, "run_times": {"this_property": ["The learned potential PET-OMat, first guess at the structure, which DFT may not use (6 atoms): 15 s on 4 vCPUs (AMD EPYC).", "The learned potential PET-OMat, screening and relaxations of candidate slabs, 3 runs (at most 112 atoms): from 33 s (1 face) to 2.9 min (12 faces) on 16 vCPUs, summing to 4.2 min.", "r²SCAN relaxation in a fixed cell, 6 runs (cell with vacuum): from 16 s (18 atoms, 49 k-points, 3 steps) to 3.3 min (60 atoms, 20 k-points, 4 steps) on 16 vCPUs (AMD EPYC), summing to 9.2 min.", "r²SCAN single point, 7 runs: from 30 s (18 atoms, 120 k-points, cell with vacuum) to 4.4 min (60 atoms, 40 k-points, cell with vacuum) on 16 vCPUs (AMD EPYC), summing to 14 min.", "r²SCAN single point, 4 runs: from 16 s (6 atoms, 1,500 k-points) to 59 s (6 atoms, 1,680 k-points) on 4 vCPUs (AMD EPYC), summing to 2.6 min.", "Together these used 7.5 vCPU-hours.", "These runs were for 6 cuts of its faces together."]}}